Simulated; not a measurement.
{"formula": "La3IrAl3Ge2", "space_group": "P-62m", "property": "orbital make-up of the electronic states", "method": {"name": "r²SCAN, with Löwdin's projections of the states", "program": "our DFT code", "known_error": "In our tests on 61 crystals, our DFT code and VASP agreed within 0.05 eV on a centre and 1 point on a share nine times in ten, but another choice of orbitals often changes a share by 10 to 60% of itself, and typically moves a centre by 0.1 eV, or by 0.3 for an early metal's d and 0.7 for a metal's p."}, "notes": ["Our DFT code projects the states on free atoms' orbitals, made orthogonal by Löwdin's method, and our own script averages over energy, so counts and shares are approximate.", "A shell's centre is the mean energy of the middle 80% of its filled states, over all its element's atoms, and its marks are the means around their 10% and 90% points. Its count includes its share of the bonds, so a formally empty shell has one too.", "Energies are from the Fermi level, and states are counted down to −12 eV, or −17 for La 5d, Al 3p, Ge 4s and Ge 4p. A shell may have gaps between its marks, so its centre is a mean and needn't be a level. Weight in a distant band can pull a mark far out, and the centre too.", "Densities of states are of both spins, and are converged to about 5%, except beside narrow peaks and in dips. Those at the Fermi level are averaged over about 0.1 eV, so beside a steep edge they take in its tail.", "The rest of the states lies in shells that aren't named, such as most elements' outer s, or in no orbital, as between the atoms. Most metals' empty p shells aren't projected on, so their neighbours' counts and shares take in part of that weight.", "The d shell of La is wide enough to take in part of the neighbours' states, so its weight in the filled states and at the Fermi level can be too high.", "The f shell of La is empty in the free atom, so its count is mixed in from other states, and its weight in the filled states and at the Fermi level depends much on the projection.", "These states are calculated without spin–orbit coupling, which would split Ir 5d."], "structure": {"cell": {"a": 7.327, "c": 4.368}, "sites": [["La", "3f", 0.4112, 0, 0], ["Ir", "1a", 0, 0, 0], ["Al", "3g", 0.7841, 0, 0.5], ["Ge", "2d", "1/3", "2/3", 0.5]], "relaxed_in": "r²SCAN", "starting_structure": "a calculated one from the Alexandria database"}, "values": {"filled_shells": {"La 5d": {"electrons_per_atom": 2.2, "centre_eV": -2.56, "lower_mark_eV": -7.0, "upper_mark_eV": -0.5}, "La 4f": {"electrons_per_atom": 0.2, "centre_eV": -1.95, "lower_mark_eV": -4.7, "upper_mark_eV": -0.5}, "Ir 5d": {"electrons_per_atom": 8.0, "centre_eV": -2.98, "lower_mark_eV": -4.6, "upper_mark_eV": -1.8}, "Al 3p": {"electrons_per_atom": 2.0, "centre_eV": -3.18, "lower_mark_eV": -7.6, "upper_mark_eV": -0.8}, "Ge 4s": {"electrons_per_atom": 1.3, "centre_eV": -8.45, "lower_mark_eV": -9.1, "upper_mark_eV": -5.7}, "Ge 4p": {"electrons_per_atom": 2.8, "centre_eV": -2.28, "lower_mark_eV": -4.6, "upper_mark_eV": -1.1}}, "states_at_the_fermi_level_per_eV_per_atom": 0.27, "mean_states_per_eV_per_atom_in_ranges_from_the_fermi_level": {"−1.5 to 0 eV": 0.46, "−0.3 to 0 eV": 0.32, "0 to 0.3 eV": 0.29, "0 to 1.5 eV": 0.61}, "shares_at_the_fermi_level_percent": {"La 5d": 57, "Al 3p": 17, "Ir 5d": 8, "Ge 4p": 6, "La 4f": 5, "Ge 4s": 1, "the rest": 6}, "states_at_the_fermi_level_per_eV_per_atom_of_its_element": {"La 5d": 0.47, "La 4f": 0.045, "Ir 5d": 0.19, "Al 3p": 0.14, "Ge 4s": 0.008, "Ge 4p": 0.071}}, "ground_state": {"method": "r²SCAN", "program": "our DFT code", "energy_above_hull_meV_per_atom": 50, "magnetic_order": "none"}, "notes_on_the_results": {"notes": ["Within 1.5 eV of the Fermi level the density of states, per eV and atom and averaged over about 0.1 eV, is highest (1.63) at +1.45 eV. Within 1.5 eV of the Fermi level it is lowest (0.25) at −0.45 eV."]}, "run_times": {"this_property": ["Our DFT code, r²SCAN single point with density of states (9 atoms, 288 k-points, 1,815-point k-mesh for the density of states): 20 s on 16 vCPUs (AMD EPYC)."]}}